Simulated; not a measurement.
{"formula": "U3Ir3Sb4", "space_group": "I-43d", "property": "band gap", "method": {"name": "HSE06, without phonons or spin–orbit coupling", "program": "dft", "known_error": "In our tests HSE06 closed several narrow gaps, of up to 0.3 eV, and an optical one of 0.75 eV. A zero can also be false where the real crystal has a lower symmetry."}, "notes": ["The remaining notes are on the crystal's structure and ground state.", "A partly filled 5f shell has several states in r²SCAN, and a calculation can end in one that is up to 0.1 eV per atom above the lowest, with another gap and another ranking of the magnetic orders. In our tests, r²SCAN's volumes for metals with moments on uranium ran from 4% too small to 7% too large.", "DFT can miss strong correlation in the 5f bands of uranium, so the real states at the Fermi level may be quite different.", "r²SCAN can give a metal moments that are too large, or that the real one lacks, and can choose the wrong order."], "caution": "Some of these results are doubtful; see the notes after them.", "values": {"band_gap_eV": 0.0}, "structure": {"cell": {"a": 9.683}, "sites": [["U", "12a", 0.375, 0, 0.25], ["Ir", "12b", 0.875, 0, 0.25], ["Sb", "16c", 0.0835, 0.0835, 0.0835]], "relaxed_in": "r²SCAN", "starting_structure": "a calculated one from the Materials Project"}, "ground_state": {"method": "r²SCAN", "program": "dft", "energy_above_hull_meV_per_atom": 0, "band_gap_eV": 0.0, "band_gap_with_spin_orbit_eV": 0.0, "magnetic_order": "ferrimagnetic", "kind_of_order_is_decided_in_this_method": false}, "notes_on_the_results": {"notes": ["Neither spin has a gap at the Fermi level in HSE06.", "HSE06's state is the lower of two that were found with the d or f orbitals filled differently, by 9 meV per atom.", "The remaining notes are on the crystal's structure and ground state.", "The ground state's moments on uranium are the spins alone, without the orbital moments that spin–orbit coupling brings. The real moments on uranium, and their order, may be quite different, and in many such metals they vanish.", "The magnetic order is undecided, since the lowest states are too close to rank with confidence.", "A distortion to a lower symmetry strains the crystal by up to 0.4% and shifts atoms by up to 0.04 Å, which is averaged out in the structure that is given.", "Spin–orbit coupling takes the ground state's density of states at the Fermi level from 0.85 to 0.62 per eV per atom. So large a change may come from a sharp peak, and is then unreliable."]}, "run_times": {"this_property": ["HSE06 single point with band energies, 3 runs (20 atoms, 32 k-points, bands at 6 k-points, spin-polarised): 21 to 25 min each on 32 vCPUs (AMD EPYC), summing to 71 min.", "PBEsol+U single point, 3 runs (20 atoms, 2×2×2 k-mesh, spin-polarised): 63 s to 1.8 min each on 4 vCPUs, summing to 3.9 min.", "PBEsol+U search for the lowest filling of the orbitals (20 atoms, 2×2×2 k-mesh, spin-polarised, light settings): 9.4 min on 4 vCPUs (Intel Xeon Platinum 8488C).", "HSE06 single point with band energies, with its SCF unconverged, 2 runs (20 atoms, 32 k-points, bands at 6 k-points, spin-polarised): 6.5 to 14 min each on 32 vCPUs.", "Together these used 50 vCPU-hours."]}}